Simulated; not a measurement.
{"formula": "Rb8In11", "space_group": "R-3c", "property": "Bader charges", "method": {"name": "r²SCAN, with Bader's analysis of the density", "program": "our DFT code", "known_error": "In our tests on over 100 crystals, our DFT code's and VASP's mean charges of an element differed by 0.01 e in the median, and by about 0.3 e at most, in perchlorates, where our DFT code's match a calculation with all the electrons."}, "notes": ["Sites are numbered by element in the order of the structure's list, and are given only where an element's atoms differ by 0.05 e or more.", "A Bader charge is not an oxidation state: in a salt it's usually smaller, and in an alloy it also counts how the atoms share the space.", "Our own script averages the atoms' charges, and gives any maximum of the density on a bond between two like atoms of a non-metal or metalloid to those atoms.", "Electrons between the atoms, as in an electride, count as an atom's unless the density has a maximum there."], "caution": "The crystal's structure or ground state is in some doubt; see the notes after the results.", "structure": {"cell": {"a": 10.339, "c": 52.583}, "sites": [["Rb", "12c", 0, 0, 0.0792], ["Rb", "36f", 0.0323, 0.4005, 0.3115], ["In", "12c", 0, 0, 0.2019], ["In", "18e", 0.2017, 0, 0.25], ["In", "36f", 0.0069, 0.2833, 0.7205]], "relaxed_in": "r²SCAN", "starting_structure": "a calculated one from the Materials Project"}, "values": {"mean_charges_e": {"Rb": 0.71, "In": -0.51}, "charges_of_unlike_sites_e": {"In1": -0.53, "In2": -0.43, "In3": -0.54}, "mean_basin_volumes_Å3": {"Rb": 36.7, "In": 46.3}, "electrons_outside_the_atoms_per_formula_unit": 0.07}, "ground_state": {"method": "r²SCAN", "program": "our DFT code", "energy_above_hull_meV_per_atom": 0, "magnetic_order": "ferromagnetic", "kind_of_order_is_decided_in_this_method": false}, "notes_on_the_results": {"notes": ["The density has maxima away from the nuclei, whose 0.07 electrons per formula unit belong to no atom.", "The remaining notes are on the crystal's structure and ground state.", "The magnetic order is undecided, since the lowest states are too close to rank with confidence. DFT often gives a metal weak moments that the real one lacks, so this one's may not be real.", "The ground state's Fermi level lies about 0.5 eV above a gap of about 0.3 eV, with 2 electrons between them for every 38 atoms."]}, "run_times": {"this_property": ["Our DFT code, r²SCAN single point with Bader charges (38 atoms, 64 k-points, spin-polarised): 2.4 min on 16 vCPUs (AMD EPYC)."]}}